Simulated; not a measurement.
{"series": "on bare Ru(0001): MoO₂Cl₂ loses one Cl after another, the first as it arrives from the gas", "what_changes": "the number of ligands already lost", "about": "These values are gathered from the members' own records, and the series may have further members that aren't given here. A pair of members is compared in the methods that have both. The methods disagree on it if two put it in opposite orders, each by more than any stated margin, and it's otherwise too close to tell if one is within that margin. Signs are counted likewise. A percentage is null where the mean size is within the margin. Agreement between methods doesn't show that they're right.", "quantities": [{"quantity": "the reaction energy, in eV", "methods_and_checks": [{"for": ["0"], "about": "Plane-wave PAW DFT on slabs in the DFT code, with no zero-point terms. A learned potential proposed the structures, r²SCAN+rVV10 converged them, and any other method is a single point on those. This sort of step missed our check against measurements. Against 10 barriers from the gas to the dissociation of H₂, CH₄ and NH₃ on elemental metals, derived from experiments, r²SCAN+rVV10 was off by 0.34 eV on average (55% of their mean size), and too low in 9. Of 24 differences over 0.3 eV between those cases, r²SCAN+rVV10 had the right sign in 24, and was off by 0.26 eV (35%) on average. Most of the references are for a rigid face, where ours relaxes. That of H₂ on Ru is on the way in from the gas, where ours is a later saddle. No precursor was checked. RPBE has no dispersion term, so can put a state that dispersion binds, as it does a large adsorbed molecule, far too high. The methods' agreement is therefore also counted without it."}, {"for": ["1"], "about": "Plane-wave PAW DFT on slabs in the DFT code, with no zero-point terms. A learned potential proposed the structures, r²SCAN+rVV10 converged them, and any other method is a single point on those. This sort of step hasn't been checked against measurements. Where 17 of our saddles' energies from the gas were set against experiments, mostly for small molecules on silicon and metals, r²SCAN+rVV10 was off by 0.38 eV on average (70% of their mean size), and too low in 16. On the same structures the error was 0.30 eV (55%) in rev-vdW-DF2, 0.28 eV (51%) in RPBE. RPBE has no dispersion term, so can put a state that dispersion binds, as it does a large adsorbed molecule, far too high. The methods' agreement is therefore also counted without it."}], "members": [{"member": "0", "note": "Its own record lists a doubt.", "r²SCAN+rVV10": -4.21, "rev-vdW-DF2": -3.62, "RPBE": -1.95}, {"member": "1", "note": "Its own record lists a doubt.", "r²SCAN+rVV10": 0.23, "rev-vdW-DF2": 0.18, "RPBE": 0.32}], "agreement": {"margin": 0.03, "all methods but RPBE": {"on_each_member's_sign": {"agree": 2, "disagree": 0}, "on_each_pair's_order": {"agree": 1, "disagree": 0}}, "all methods": {"on_each_member's_sign": {"agree": 2, "disagree": 0}, "on_each_pair's_order": {"agree": 1, "disagree": 0}}, "rev-vdW-DF2 against r²SCAN+rVV10": {"on_each_member's_sign": {"agree": 2, "disagree": 0}, "on_each_pair's_order": {"agree": 1, "disagree": 0}, "mean_difference": 0.27, "mean_absolute_difference_as_percent_of_the_mean_size": 14.4, "mean_absolute_difference_in_changes_between_members_as_percent_of_their_mean_size": 14.4}, "RPBE against r²SCAN+rVV10": {"on_each_member's_sign": {"agree": 2, "disagree": 0}, "on_each_pair's_order": {"agree": 1, "disagree": 0}, "mean_difference": 1.17, "mean_absolute_difference_as_percent_of_the_mean_size": 52.9, "mean_absolute_difference_in_changes_between_members_as_percent_of_their_mean_size": 48.9}}}]}